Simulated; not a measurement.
{"formula": "Ge3SCl4", "space_group": "Cc", "property": "refractive index and optical absorption", "method": {"name": "r²SCAN+rVV10 by independent particles, moved to HSE06's gap, without excitons, local fields, phonons or spin–orbit coupling", "program": "dft", "known_error": "In our tests on 54 crystals with direct gaps over 1.2 eV, it missed the refractive index measured below the gap by 3% on average, while Abbe numbers were about a quarter too high, and absorption near the edge was often only half the measured."}, "notes": ["Local fields would lower the index and the absorption most for light polarised perpendicular to its layers. In our tests on four layered semiconductors, that index less the one within the layers was 0.2 to 0.6 too high, so a large birefringence may be half the real one, and a small one many times too small or of the wrong sign.", "The onsets share the error of HSE06's gap. In our tests on 150 semiconductors to which it gave 1 to 4 eV, HSE06 missed the measured gap by 0.3 eV on average, and was up to about 1 eV too narrow in ionic ones.", "Coordinates of k are in the reciprocal axes of the conventional cell.", "The remaining notes are on the crystal's structure and ground state.", "The gap of a halide in r²SCAN+rVV10 is typically 25 to 35% too narrow, by our tests."], "structure": {"cell": {"a": 15.136, "b": 6.556, "c": 10.279, "beta": 124.18}, "sites": [["Ge", "4a", 0, 0.0614, 0], ["Ge", "4a", 0.0975, 0.4797, 0.6552], ["Ge", "4a", 0.2854, 0.0767, 0.9293], ["S", "4a", 0.4527, 0.2536, 0.0763], ["Cl", "4a", 0.0089, 0.2372, 0.2208], ["Cl", "4a", 0.1872, 0.3916, 0.9255], ["Cl", "4a", 0.232, 0.1768, 0.6756], ["Cl", "4a", 0.3349, 0.3028, 0.3206]], "relaxed_in": "r²SCAN+rVV10", "starting_structure": "a calculated one from the Alexandria database"}, "values": {"refractive_index_at_long_wavelengths": 2.2, "electronic_permittivity": 4.85, "refractive_index_at_589_nm": 2.32, "refractive_index_at_589_nm_by_polarisation": {"along c": 2.18, "perpendicular to the bc plane": 2.34, "along b": 2.42}, "birefringence_at_long_wavelengths": 0.188, "birefringence_at_589_nm": 0.243, "abbe_number": 14, "onset_of_direct_absorption_at_1_per_μm_eV": 3.66, "onset_above_band_gap_eV": 0.08, "onset_of_direct_absorption_at_10_per_μm_eV": 3.72, "direct_absorption_at_589_nm_per_μm": 0, "efficiency_of_an_ideal_solar_cell_0.5_μm_thick_by_direct_absorption_percent": 0.7}, "ground_state": {"method": "r²SCAN+rVV10", "program": "dft", "energy_above_hull_meV_per_atom": 83, "magnetic_order": "none"}, "notes_on_the_results": {"notes": ["Every transition is moved up by 0.59 eV, which makes the least direct gap 3.66 eV, as in HSE06. The band gap in HSE06 is 3.58 eV, and without phonons nothing is absorbed between the two.", "The transition across r²SCAN+rVV10's least direct gap, at a point near k = (0, 0.61, 0), is weak: its Kane energy 2|p|²/m is 0.71 eV, as a mean over polarisations. The first transition at that point whose mean Kane energy is 1 eV or more lies 1.03 eV higher. But absorption is strong just above that gap, so the transition across the least direct gap doesn't describe the edge.", "The polarisations' onsets lie close together: their spread, from where one reaches 1 per μm to where all do, is 0.06 eV.", "Up to 11 eV, the mean ε₂, smoothed by 0.1 eV, has a peak of 7.4 at 7.2 eV."]}, "run_times": {"this_property": ["HSE06 single point with band energies (16 atoms, 30 k-points, bands at 7 k-points): 64 s on 16 vCPUs (Intel Xeon).", "r²SCAN+rVV10 single point with independent-particle optics (16 atoms, 45 k-points, 152 bands, k·p interpolation between the k-points): 2.0 min on 4 vCPUs (Intel Xeon).", "r²SCAN+rVV10 single point with independent-particle optics (16 atoms, 45 k-points, 1 k-point for the optics, 34 empty bands): 96 s on 4 vCPUs (Intel Xeon).", "Together these used 31 vCPU-minutes."]}}